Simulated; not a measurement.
{"formula": "YMoB4", "space_group": "Pbam", "property": "elastic stiffness", "method": {"name": "r²SCAN, from the stresses under strains of about 1% with the atoms relaxed, at 0 K", "program": "dft", "known_error": "In our tests of r²SCAN on semiconductors and insulators without moments, the bulk modulus was typically 6% from the measured one (167 crystals), and the shear modulus 4%, mostly too high (57)."}, "notes": ["The constants are the independent ones, in Voigt's notation, with x along a and y in the plane of a and b.", "The first three moduli are a polycrystal's, as Hill's means of Reuss's and Voigt's bounds, and they give the sound speeds and the Debye temperature. The hydrostatic bulk modulus is a single crystal's, in the limit of zero pressure. The minimum conductivity is Cahill's estimate of what vibrations alone would carry in the same solid fully disordered, at high temperature, and isn't the crystal's.", "An elastically stable crystal can still have unstable vibrations.", "The remaining notes are on the crystal's structure and ground state.", "In an intermetallic compound, boride, carbide or silicide of a transition metal, the gap in r²SCAN can be too wide as well as too narrow."], "structure": {"cell": {"a": 6.024, "b": 11.638, "c": 3.623}, "sites": [["Y", "4g", 0.1272, 0.1496, 0], ["Mo", "4g", 0.1285, 0.417, 0], ["B", "4h", 0.0241, 0.6933, 0.5], ["B", "4h", 0.1138, 0.5473, 0.5], ["B", "4h", 0.1339, 0.9682, 0.5], ["B", "4h", 0.2141, 0.8142, 0.5]], "relaxed_in": "r²SCAN", "starting_structure": "a measured one from the Crystallography Open Database"}, "values": {"bulk_modulus_GPa": 221, "shear_modulus_GPa": 200, "young_modulus_GPa": 460, "poisson_ratio": 0.15, "elastically_stable": true, "elastic_constants_GPa": {"C11": 493, "C12": 84.5, "C13": 99.1, "C22": 488, "C23": 108, "C33": 425, "C44": 210, "C55": 207, "C66": 215}, "density_g_per_cm3": 5.96, "hydrostatic_bulk_modulus_GPa": 221, "bulk_modulus_bounds_GPa": [221, 221], "shear_modulus_bounds_GPa": [199, 201], "universal_anisotropy_index": 0.04, "bulk_over_shear_modulus": 1.11, "young_moduli_along_x_y_z_GPa": [462, 453, 387], "linear_compressibilities_along_x_y_z_per_TPa": [1.45, 1.43, 1.65], "longitudinal_sound_speed_km_per_s": 9.04, "transverse_sound_speed_km_per_s": 5.79, "mean_sound_speed_km_per_s": 6.36, "debye_temperature_K": 862, "minimum_lattice_thermal_conductivity_W_per_m_K": 2.4}, "ground_state": {"method": "r²SCAN", "program": "dft", "energy_above_hull_meV_per_atom": 0, "magnetic_order": "none"}, "run_times": {"this_property": ["r²SCAN relaxation in a fixed cell for the elastic constants, 6 runs (24 atoms, 800 k-points, 5 steps): 1.8 to 2.4 min each on 16 vCPUs (AMD EPYC), summing to 12 min."]}}